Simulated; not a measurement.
{"property": "cleavage", "host": "TaC", "host_structure": "rock-salt", "plane": "(1 1 1)", "series": ["The cleavage of rock-salt TaC", "The cleavage of rock-salt crystals on (1 1 1)"], "definition": "The work of separation is the energy to part the crystal at a cut, per unit area, and so is the sum of the two new faces' energies. The rigid one moves the two sides apart with no atom relaxed, and the traction is its slope with the opening. The cut is the one with the lowest relaxed work that was found in the plane's own cell, and the lowest work also counts any wider cell that was searched. Griffith's toughness is the stress intensity at which a sharp mode-I crack on this plane releases the lowest work, by anisotropic elasticity in plane strain. It is given as a range over the directions of the crack's front. It leaves out lattice trapping and plastic flow, so a ductile metal's real toughness is far higher. The z axis is the plane's normal, so a slab's upper face is (1 1 1).", "method": "r²SCAN in VASP 6.6.1 (a patched build), on 12 atoms that are 15.5 Å thick, in a cell of 3.15 × 3.15 Å at 60°, with about 12.5 Å of vacuum once they're apart. The learned potential PET-MAD ranked 1 cut of the plane's own cell, and searched the lowest for other forms, in 58 relaxations from shakes and bursts of heat. It searched 1 doubled cell and the 2×2 one likewise, for reconstructions and stepped cuts, in 932 more. r²SCAN then relaxed the starts that are listed, and every value and structure here is DFT's. No atom was added or removed, and a reconstruction of a longer period would be missed. Proposed forms in which a layer peels off were left out, since in a metastable crystal they begin another phase. So were clean faces on which the search's heat or hard shakes had put an atom on another element's site, or sunk one metal below another, which takes diffusion. The slab's middle, with 4 of its atoms, was held as in the crystal. The rest was relaxed on 81 k-points, and the energy is on 225 k-points, with Methfessel–Paxton smearing of 0.2 eV and, where its faces differ, a dipole correction. A relaxation had that only if the slab has a gap and its two vacuum levels differ by over 1 eV. The closed cell has the same points in the plane, and its cut was opened by lengthening its third vector, with fewer points along that as it opens, which can move the curve's tail by up to 3% of the work. All values are from plane waves to 600 eV and the PAW datasets Ta_sv_GW and C_GW_new. Stresses were corrected for the basis's Pulay stress. Moments, parallel on each face, were tried on any d elements among the atoms that lose bonds, and then also on any C or N that loses about three or more. A magnetic state is given if it's over 4 meV lower, so where moments are just setting in, a traction can be too high by a few per cent of the peak. PBEsol, RPBE and r²SCAN+rVV10 repeated the key energies, and the traction at r²SCAN's peak, as single points on its structures, strained to their own lattices, but for r²SCAN+rVV10, which is on r²SCAN's. The other functionals had the starting moments of r²SCAN's magnetic states, and tried no others. Bader's charges are from critic2. Neighbours are listed out to 2.72 Å, or to 1.22 times the nearest one's distance if that is more, and gaps are those on the k-mesh. There is no spin–orbit coupling, zero-point motion or temperature.", "known_errors": "The main method missed its check against published measurements, most of them taken from abstracts or at second hand: Griffith's toughness was off by 64% (1.3 MPa√m) at the median of 12 measured planes of metallic crystals, and too low in 9, as plastic flow adds to the real one, and the order was right in 60% of the pairs whose measurements differ by over 30%. The plane of lowest toughness was one that is seen to cleave most readily in 36 of 47 crystals. In a sample of planes, a finer k-mesh or a thicker slab moved the work by under 1%, but by 3% where a face reconstructs deeply. Single points in a second code, our DFT code, on the same structures gave most works within 2%, and all within about 4%. With dispersion a slab still attracts its images: twice the vacuum raised such functionals' works by up to 0.013 J/m², which is 3% of a layered crystal's. A harder search of the wider cells was then added wherever a wider form competes, except in metallic elements, but such a plane may have a still lower one. The traction is that of the cut of the lowest rigid work, and on the learned potential another cut's peak is over 10% lower in 4% of planes.", "doubts": ["Some of these results are doubtful; see the notes after them."], "rigid_work_of_separation_J_per_m2": {"r2SCAN": 10.14, "PBEsol": 10.37, "RPBE": 8.98, "r2SCAN+rVV10": 10.82}, "relaxed_work_of_separation_J_per_m2": {"r2SCAN": 8.57, "PBEsol": 9.13, "RPBE": 7.64, "r2SCAN+rVV10": 9.29}, "relaxed_work_of_separation_in_a_wider_cell_J_per_m2": {"r2SCAN": 6.37, "PBEsol": 6.89, "RPBE": 5.45, "r2SCAN+rVV10": 7.14}, "agreement_on_the_lowest_work": "The methods span 1.69 J/m², or 26% of their mean size.", "peak_traction_GPa": {"r2SCAN": 70.4, "PBEsol": 71.4, "RPBE": 63.7, "r2SCAN+rVV10": 72.0}, "agreement_on_the_traction": "The methods span 8.3 GPa, or 12% of their mean size.", "opening_at_the_peak_r2SCAN_ang": 0.67, "Griffith_toughness_r2SCAN_MPa_sqrt_m": [1.93, 1.94], "stiffness_along_the_normal_r2SCAN_GPa": 596, "cut": {"bonds_broken_in_the_cell": "3 Ta–C of 2.23 Å", "outermost_atoms": "1 C on the upper face and 1 Ta on the lower", "gap_between_its_atomic_planes_ang": 1.29, "bonds_broken_per_nm2": 34.8, "rigid_work_per_broken_bond_r2SCAN_eV": 1.82}, "perfect_crystal_r2SCAN": {"space_group": "Fm-3m (225)", "conventional_cell_to_which_the_indices_refer": {"a_ang": 4.462}, "atoms": [{"element": "Ta", "neighbours_ang": "6 C at 2.231", "bader_charge_e": 1.95}, {"element": "C", "neighbours_ang": "6 Ta at 2.231", "bader_charge_e": -1.95}]}, "rigid_opening_r2SCAN": {"columns": ["opening_ang", "energy_J_per_m2", "traction_GPa", "largest_moment_muB"], "rows": ["0 | 0.0 | 0.2 | –", "0.15 | 0.253 | 31.7 | –", "0.3 | 0.9 | 52.7 | –", "0.45 | 1.791 | 64.7 | –", "0.6 | 2.807 | 69.9 | –", "0.67 | 3.298 | 70.4 | –", "0.8 | 4.204 | 68.8 | –", "1.05 | 5.817 | 59.4 | –", "1.4 | 7.565 | 40.3 | –", "1.9 | 8.98 | 18.6 | –", "2.6 | 9.736 | 5.54 | 0.29", "3.6 | 10.014 | 1.21 | 0.36", "apart | 10.139 | – | 0.39"]}, "starts_on_the_coarser_mesh_r2SCAN": [{"start": "the rigid cut", "work_J_per_m2": 8.57, "ended": "as the one given"}, {"start": "a shake of the best", "work_J_per_m2": 8.57}, {"start": "the potential's lowest", "cells": 4, "cut": "another, which is stepped", "work_J_per_m2": 6.37, "ended": "as the one given"}, {"start": "the potential's lowest", "cells": 2, "work_J_per_m2": 6.97}], "relaxed_slab_r2SCAN": {"work_function_eV": {"upper_face": 7.29, "lower_face": 4.83}, "outermost_atoms_of_the_upper_face": [{"element": "C", "depth_ang": 0.0, "moved_outwards_ang": -0.19, "moved_sideways_ang": 0.0, "neighbours_ang": "3 Ta at 2.051", "bader_charge_e": -1.28}, {"element": "Ta", "depth_ang": 0.94, "moved_outwards_ang": 0.15, "moved_sideways_ang": 0.0, "neighbours_ang": "3 C at 2.051, 3 C at 2.367", "bader_charge_e": 2.02}, {"element": "C", "depth_ang": 2.45, "moved_outwards_ang": -0.07, "moved_sideways_ang": 0.0, "neighbours_ang": "3 Ta at 2.159, 3 Ta at 2.367", "bader_charge_e": -1.84}], "outermost_atoms_of_the_lower_face": [{"element": "Ta", "depth_ang": 0.0, "moved_outwards_ang": -0.1, "moved_sideways_ang": 0.0, "neighbours_ang": "3 C at 2.140", "bader_charge_e": 1.06}, {"element": "C", "depth_ang": 1.12, "moved_outwards_ang": 0.07, "moved_sideways_ang": 0.0, "neighbours_ang": "3 Ta at 2.140, 3 Ta at 2.247", "bader_charge_e": -1.99}, {"element": "Ta", "depth_ang": 2.44, "moved_outwards_ang": 0.04, "moved_sideways_ang": 0.0, "neighbours_ang": "6 C at 2.247", "bader_charge_e": 1.88}], "structure": {"cell_ang": [[3.155, 0.0, 0.0], [1.577, 2.732, 0.0], [0.0, 0.0, 26.7]], "atoms_ang": ["Ta 1.577 0.911 6.348", "C 0.000 0.000 7.470", "Ta 3.155 1.821 8.786", "C 1.577 0.911 10.103", "Ta 4.732 2.732 11.402", "C 3.155 1.821 12.690", "Ta 6.310 3.643 13.978", "C 4.732 2.732 15.266", "Ta 7.887 4.554 16.613", "C 6.310 3.643 17.771", "Ta 9.465 5.464 19.283", "C 7.887 4.554 20.226"]}}, "slab_in_the_wider_cell_r2SCAN": {"cell": "6.31 × 6.31 Å at 60°", "sort": "a stepped cut, which shares the atoms otherwise between the sides", "work_function_eV": {"upper_face": 5.02, "lower_face": 2.24}, "outermost_atoms_of_the_upper_face": [{"element": "C", "depth_ang": 0.0, "neighbours_ang": "3 Ta at 2.073", "bader_charge_e": -1.53}, {"element": "Ta", "depth_ang": 1.18, "neighbours_ang": "3 C at 2.076, 1 C at 2.218", "bader_charge_e": 1.67}, {"element": "C", "depth_ang": 2.26, "neighbours_ang": "3 Ta at 2.218, 3 Ta at 2.233", "bader_charge_e": -2.13}, {"element": "C", "depth_ang": 2.31, "neighbours_ang": "2 Ta at 2.078, 2 Ta at 2.230, 1 Ta at 2.296", "bader_charge_e": -1.72}], "outermost_atoms_of_the_lower_face": [{"element": "Ta", "depth_ang": 0.0, "neighbours_ang": "3 C at 1.977", "bader_charge_e": 1.58}, {"element": "C", "depth_ang": 0.95, "neighbours_ang": "1 Ta at 1.977, 1 Ta at 2.215, 2 Ta at 2.234", "bader_charge_e": -1.61}, {"element": "Ta", "depth_ang": 2.07, "neighbours_ang": "3 C at 2.215, 3 C at 2.288", "bader_charge_e": 2.05}, {"element": "Ta", "depth_ang": 2.3, "neighbours_ang": "3 C at 2.179, 2 C at 2.234", "bader_charge_e": 1.7}], "structure": {"cell_ang": [[6.31, 0.0, 0.0], [3.155, 5.464, 0.0], [0.0, 0.0, 29.2]], "atoms_ang": ["Ta 1.577 0.911 6.615", "Ta 4.732 4.551 8.917", "Ta 6.307 1.823 8.917", "Ta 7.887 4.554 8.688", "C 0.077 0.045 7.567", "C 1.577 2.644 7.567", "C 3.078 0.045 7.567", "C 6.326 3.653 10.097", "Ta 3.157 1.823 8.917", "Ta 6.335 5.450 11.376", "Ta 7.887 2.762 11.376", "Ta 9.439 5.450 11.376", "C 1.577 0.911 10.111", "C 3.138 3.653 10.097", "C 4.732 0.892 10.097", "C 7.887 4.554 12.690", "Ta 4.732 2.733 11.427", "Ta 7.887 6.376 13.978", "Ta 9.465 3.643 13.978", "Ta 11.042 6.376 13.978", "C 3.155 1.822 12.690", "C 4.732 4.554 12.690", "C 6.310 1.822 12.690", "C 9.465 5.465 15.266", "Ta 6.310 3.643 13.978", "Ta 9.465 7.286 16.554", "Ta 11.042 4.554 16.554", "Ta 12.620 7.286 16.554", "C 4.732 2.733 15.266", "C 6.310 5.465 15.266", "C 7.887 2.733 15.266", "C 11.042 6.376 17.847", "Ta 7.887 4.554 16.554", "Ta 11.042 8.205 19.182", "Ta 12.626 5.461 19.182", "Ta 14.197 8.197 18.985", "C 6.327 3.653 17.841", "C 7.887 6.356 17.841", "C 9.448 3.653 17.841", "C 12.655 7.307 20.434", "Ta 9.458 5.461 19.182", "Ta 12.720 9.050 21.563", "Ta 14.197 6.492 21.563", "Ta 15.674 9.050 21.563", "C 7.887 4.554 20.484", "C 9.429 7.307 20.434", "C 11.042 4.513 20.434", "C 14.197 8.197 22.742"]}}, "notes_on_the_results": {"doubts": ["From either of two starts, a single point for PBEsol's value kept under half the moments of the state that it repeats, so it may be another magnetic state's.", "From either of two starts, a single point for RPBE's value kept under half the moments of the state that it repeats, so it may be another magnetic state's.", "The narrow slab's relaxation reaches its held middle, whose bonds changed by up to 1.5% and whose forces reach 0.5 eV/Å. So a thicker slab may give a lower work.", "r²SCAN gave the host's atoms at the faces moments of up to 0.39 μB, though the crystal isn't a magnet. It tends to overstate metals' magnetism."]}, "run_times": ["r²SCAN relaxation of the crystal, in VASP (2 atoms): 151 s on 16 vCPUs (AMD EPYC).", "a search of cuts and their faces on the learned potential PET-MAD (12 atoms): 94 s on 16 vCPUs (AMD EPYC).", "r²SCAN relaxation of a slab, in VASP (12 atoms): 443 s on 16 vCPUs (AMD EPYC).", "r²SCAN trial of moments, in VASP, 2 runs (12 atoms): 329 to 347 s each on 16 vCPUs (AMD EPYC).", "r²SCAN relaxation of a slab, from a shake, in VASP (12 atoms): 1,017 s on 16 vCPUs (AMD EPYC).", "r²SCAN single point of the closed cell, in VASP (12 atoms): 216 s on 16 vCPUs (AMD EPYC).", "r²SCAN single point of a slab, in VASP, 3 runs (12 atoms): 353 to 1,083 s each on 16 vCPUs (AMD EPYC).", "r²SCAN single point of a partly opened cut, in VASP, 11 runs (12 atoms): 162 to 788 s each on 16 vCPUs (AMD EPYC, Intel Xeon).", "PBEsol relaxation of the crystal, in VASP (2 atoms): 29 s on 16 vCPUs (AMD EPYC).", "PBEsol single point of the closed cell, in VASP (12 atoms): 140 s on 16 vCPUs (AMD EPYC).", "PBEsol single point of a slab, in VASP, 3 runs (12 atoms): 139 to 609 s each on 16 vCPUs (AMD EPYC).", "PBEsol single point of a partly opened cut, in VASP (12 atoms): 86 s on 16 vCPUs (Intel Xeon).", "RPBE relaxation of the crystal, in VASP (2 atoms): 34 s on 16 vCPUs (AMD EPYC).", "RPBE single point of the closed cell, in VASP (12 atoms): 75 s on 16 vCPUs (Intel Xeon).", "RPBE single point of a slab, in VASP, 3 runs (12 atoms): 116 to 711 s each on 16 vCPUs (AMD EPYC).", "RPBE single point of a partly opened cut, in VASP (12 atoms): 148 s on 16 vCPUs (Intel Xeon).", "r²SCAN+rVV10 single point of the closed cell, in VASP (12 atoms): 98 s on 16 vCPUs (Intel Xeon).", "r²SCAN+rVV10 single point of a slab, in VASP, 2 runs (12 atoms): 299 to 641 s each on 16 vCPUs (AMD EPYC, Intel Xeon).", "r²SCAN+rVV10 single point of a partly opened cut, in VASP (12 atoms): 449 s on 16 vCPUs (Intel Xeon).", "a search of faces in a wider cell on the learned potential PET-MAD, 4 runs (24 to 48 atoms): 164 to 1,422 s each on 16 vCPUs (Intel Xeon).", "r²SCAN relaxation of a slab, in VASP, 4 runs (24 to 48 atoms): 732 to 2,196 s each on 32 vCPUs (AMD EPYC, Intel Xeon).", "r²SCAN trial of moments, in VASP, 2 runs (48 atoms): 2,332 to 2,436 s each on 32 vCPUs (AMD EPYC).", "r²SCAN single point of a slab, in VASP, 2 runs (48 atoms): 2,826 to 3,282 s each on 32 vCPUs (AMD EPYC, Intel Xeon).", "PBEsol single point of a slab, in VASP, 2 runs (48 atoms): 1,847 to 2,208 s each on 32 vCPUs (AMD EPYC).", "RPBE single point of a slab, in VASP, 2 runs (48 atoms): 1,528 to 1,646 s each on 32 vCPUs (AMD EPYC).", "r²SCAN+rVV10 single point of a slab, in VASP, 2 runs (48 atoms): 3,073 to 6,146 s each on 32 vCPUs (AMD EPYC, Intel Xeon).", "r²SCAN phonons and stiffness of the unstrained crystal, in VASP (32 atoms): 1,119 s on 32 vCPUs (AMD EPYC)."]}